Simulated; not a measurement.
{"formula": "Mn3SBr7", "space_group": "P3", "property": "magnetic ground state among collinear orders", "method": {"name": "r²SCAN+U+rVV10 (U = 1.7 eV on Mn)", "program": "dft", "known_error": "On oxides and halides with a U in our tests, it told rightly whether a magnet has a net moment or is an antiferromagnet in 158 of 184, missed measured ordered moments by 0.3 μB on average, and gave an order to 10 of 11 that really have none. Its competing phases and elements may have used any of our builds. Put on one zero, their energies agreed within 0.13 meV per atom in nine of ten, but about one magnetic run in fifty ended in another state."}, "notes": ["The moments are spins alone, and a site's is that within a sphere whose radius is about 0.4 of its atom's shortest bond.", "A label such as Br1 counts that element's sites, in the structure's order.", "In our tests on five chlorides and bromides, the gap in r²SCAN with a U was up to 1.5 eV too narrow."], "caution": "Some of these results are doubtful; see the notes after them.", "values": {"magnetic_order": "ferromagnetic", "kind_of_order_is_decided_in_this_method": true, "net_moment_μB_per_formula_unit": 12.0, "magnetisation_T": 0.5, "site_moments_μB": {"Mn": 4.01, "S": -0.41, "Br1": -0.05, "Br2": -0.05, "Br3": -0.05}, "list_of_orders": [{"order": "parallel spins", "energy_meV_per_magnetic_atom": 0}, {"order": "spins opposed in none of the Mn–Mn pairs at 3.57 Å, none at 3.83 Å and half at 5.94 Å", "energy_meV_per_magnetic_atom": 11.7}, {"order": "spins opposed in none of the Mn–Mn pairs at 3.57 Å, none at 3.83 Å and all at 5.94 Å", "energy_meV_per_magnetic_atom": 23}, {"order": "spins opposed in none of the Mn–Mn pairs at 3.57 Å, 2/3 at 3.83 Å and none at 5.94 Å", "energy_meV_per_magnetic_atom": 25}]}, "structure": {"cell": {"a": 7.402, "c": 5.942}, "sites": [["Mn", "3d", 0.1535, 0.3218, 0], ["S", "1a", 0, 0, 0.7958], ["Br", "1b", "1/3", "2/3", 0.2387], ["Br", "3d", 0.0028, 0.5345, 0.7541], ["Br", "3d", 0.3293, 0.1448, 0.2605]], "relaxed_in": "r²SCAN+U+rVV10 (U = 1.7 eV on Mn)", "starting_structure": "a calculated one from the Alexandria database"}, "ground_state": {"method": "r²SCAN+U+rVV10", "program": "dft", "energy_above_hull_meV_per_atom": 180}, "notes_on_the_results": {"notes": ["By their coarse meshes of k-points, the list's energies can be several meV off.", "This is the lowest state found from 15 collinear starts. The list's distances and energies, per Mn, are from rougher runs with fewer k-points, on the structure relaxed from parallel spins. With the two compared states relaxed and with the full k-points, the best other state of short period (spins opposed in none of the pairs at 3.57 Å, none at 3.83 Å and all at 5.94 Å) lies 20 meV per Mn higher. An order that turns over less often, as with two layers up and two down, or unevenly, as with one spin in four, lies closer to parallel spins, at +10.2 meV per Mn with the full k-points, but isn't counted as the best other state. The list leaves out further states, from +25 up.", "The electrons with a U may settle in several states, and this is the lowest that a search found in this cell."]}}